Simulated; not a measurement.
{"formula": "Co2Se3S", "space_group": "C2/m", "property": "plasma frequency and Fermi velocity", "method": {"name": "r²SCAN+rVV10", "program": "The DFT code and BoltzTraP2 26.3.1", "known_error": "In our tests on 28 metals, its plasma frequencies missed the measured ones by 13% in the median and were mostly too high, most of all in the magnets Fe and FeSn, at 1.7 and 2.6 times the measured."}, "notes": ["BoltzTraP2 interpolated the bands from 6414 irreducible k-points. The sums over the Fermi surface are at 300 K, without spin–orbit coupling. The plasma frequency is Drude's, unscreened. All electrons are taken to have one mean free path λ, which isn't calculated. Correlations that make electrons heavier are left out."], "values": {"plasma_frequency_eV": 3.68, "rms_fermi_velocity_1e5_m_per_s": 3.98, "resistivity_times_mean_free_path_1e-16_ohm_m2": 15.5, "lowest_plasma_frequency_eV": 2.66, "highest_plasma_frequency_eV": 4.35, "resistivity_times_mean_free_path_along_best_axis_1e-16_ohm_m2": 10.9, "resistivity_times_mean_free_path_along_worst_axis_1e-16_ohm_m2": 30.0}, "structure": {"cell": {"a": 11.772, "b": 3.403, "c": 11.79, "beta": 119.81}, "sites": [["Co", "4i", 0.2477, 0, 0.3693], ["Co", "4i", 0.2474, 0, 0.8669], ["Se", "4i", 0.1278, 0, 0.4829], ["Se", "4i", 0.13, 0, 0.9809], ["Se", "4i", 0.3819, 0, 0.7727], ["S", "4i", 0.3606, 0, 0.2651]], "relaxed_in": "r²SCAN+rVV10", "starting_structure": "a calculated one from the Alexandria database"}, "ground_state": {"method": "r²SCAN+rVV10", "program": "dft", "energy_above_hull_meV_per_atom": 76, "magnetic_order": "none"}, "notes_on_the_results": {"notes": ["The plasma frequency is 4.35 eV along b, 3.82 at 6° from c and 2.66 at 6° from the normal to the bc plane, with a root mean square of 3.68. On their own k-mesh, these sums have 0.56 states per eV and atom at the Fermi level.", "The resistivity times λ is 10.9 × 10⁻¹⁶ Ω m² along b, 14.8 at 5° from c and 30.0 at 5° from the normal to the bc plane, with a harmonic mean of 15.5."]}, "run_times": {"this_property": ["r²SCAN+rVV10 single point with band energies, 14 runs (12 atoms, 240 k-points): from 23 s (bands at 114 k-points) to 91 s (bands at 1,283 k-points) on 16 vCPUs (Intel Xeon), summing to 13 min.", "BoltzTraP2, band interpolation and Boltzmann transport, 4 runs (12 atoms, 7 bands): from 3 s (114 irreducible k-points) to 20 s (2,166 irreducible k-points) on 4 vCPUs (Intel Xeon), summing to 30 s.", "BoltzTraP2, band interpolation and Boltzmann transport (12 atoms, 7 bands, 6,414 irreducible k-points): 1.7 min on 32 vCPUs (AMD EPYC).", "Together these used 4.3 vCPU-hours."]}}